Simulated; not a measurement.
{"formula": "Ga2SnGeS6", "space_group": "Fdd2", "property": "relaxed structure and ground state", "method": {"name": "LDA", "program": "dft", "in_general": "The crystal is relaxed with density functional theory in a plane-wave PAW code, using LDA, the local density approximation, with spin. DFT starts from a learned potential's guess (PET-MAD or PET-OMat) where that lies near the starting structure, and from the starting structure too where the guess goes far. A few collinear magnetic orders are tried wherever a moment survives, and the relaxation keeps the starting symmetry unless such an order lowers it. All this is at 0 K, for perfectly ordered crystals, without zero-point energy, spin–orbit coupling, a Hubbard U or long-range dispersion forces.", "caveats": ["Its PAW files were made for PBE, and in tests two programs' LDA formation energies typically differed by 0.01 eV per atom, and by 0.02 in oxides."]}, "values": {"volume_Å3_per_atom": 22.32, "density_g_per_cm3": 3.89, "formation_energy_eV_per_atom": -0.512, "band_gap_eV": 1.19, "least_direct_gap_eV": 1.25, "magnetic_order": "none"}, "structure": {"cell": {"a": 7.095, "b": 44.026, "c": 11.434}, "sites": [["Ga", "16b", 0.0119, 0.1843, 0], ["Ga", "16b", 0.0252, 0.1342, 0.2305], ["Sn", "16b", 0.039, 0.3266, 0.1075], ["Ge", "8a", 0, 0, 0.3162], ["Ge", "8a", 0, 0, 0.8031], ["S", "16b", -0.0057, 0.0409, 0.205], ["S", "16b", 0.0176, 0.3705, 0.9246], ["S", "16b", -0.0023, 0.1431, 0.89], ["S", "16b", 0.0088, 0.2552, 0.1821], ["S", "16b", 0.0219, 0.0398, 0.684], ["S", "16b", 0.0901, 0.1827, 0.1899]], "relaxed_in": "LDA", "starting_structure": "a calculated one from the Materials Project", "before_relaxation": {"space_group": "Fdd2", "cell": {"a": 7.259, "b": 45.747, "c": 12.06}, "sites": [["Ga", "16b", 0.0099, 0.183, 0], ["Ga", "16b", 0.0344, 0.1339, 0.2278], ["Sn", "16b", 0.0325, 0.3236, 0.0823], ["Ge", "8a", 0, 0, 0.3041], ["Ge", "8a", 0, 0, 0.7956], ["S", "16b", 0.0023, 0.0402, 0.2004], ["S", "16b", 0.0024, 0.3684, 0.9187], ["S", "16b", 0.0046, 0.1435, 0.8942], ["S", "16b", 0.0065, 0.2548, 0.1655], ["S", "16b", 0.0135, 0.0392, 0.6837], ["S", "16b", 0.0911, 0.1813, 0.1804]]}}, "notes_on_the_results": {"notes": ["Relaxed Ga₂SnGeS₆: space group Fdd2, 40 atoms in the primitive cell, 22.32 Å³ per atom, 3.89 g/cm³", "Neighbours: Ga1 and Ga2 have 4 S at 2.21 to 2.30 Å [GaS₄ tetrahedron, angles 98 to 122°]. Sn has 7 S at 2.83 to 3.31 Å [1 more S at 3.50 Å]. Ge1 and Ge2 have 4 S at 2.20 to 2.28 Å [GeS₄ tetrahedron, angles 99 to 122°]. S1 and S5 have 1 Ge at 2.20 to 2.22 Å, 1 Ga at 2.25 to 2.30 Å (Ge–S–Ga 98 to 104°) and 1 Sn at 2.89 to 3.09 Å. S2 has 2 Ga at 2.25 and 2.26 Å (100° apart) and 2 Sn at 2.85 and 3.12 Å. S3 has 2 Ga at 2.21 and 2.24 Å (102° apart) and 1 Sn at 3.31 Å. S4 has 2 Ge at 2.27 and 2.28 Å (103° apart) and 1 Sn at 3.27 Å. S6 has 2 Ga at 2.23 and 2.24 Å (100° apart) and 1 Sn at 2.83 Å. The shortest Ga–Ge distance is 3.40 Å, Ga–Ga 3.44 Å, Ga–Sn 3.45 Å, Ge–Ge 3.55 Å and Sn–Ge 3.74 Å.", "DFT ends in this structure both from the starting structure and from a learned potential's guess.", "Formation energy: −0.512 eV per atom, from α-Ga (space group Cmce), white Sn (space group I4_1/amd; LDA puts this form 18 meV per atom lower than grey Sn), Ge (space group Fd-3m) and orthorhombic S₈ (space group Fddd).", "Magnetism: no moments survive from a start with parallel spins.", "Band gap (LDA): 1.19 eV, indirect, from a point near k = (0.29, 0, 0) to Γ. At their nearest, the two edges' k-points lie 0.25 Å⁻¹ apart. The least direct gap is 1.25 eV, at Γ. Here k is in the reciprocal axes of the conventional cell."]}, "run_times": {"this_calculation": ["The learned potential PET-MAD, first guess at the structure, which DFT may not use (40 atoms): 12 s on 4 vCPUs (Intel Xeon).", "LDA single point, 2 runs (40 atoms, 15 k-points, spin-polarised): 2.2 to 2.3 min each on 4 vCPUs (Intel Xeon).", "LDA single point (40 atoms, 45 k-points): 21 s on 16 vCPUs (Intel Xeon).", "LDA relaxation, 2 runs (40 atoms, 15 k-points): 19 s (7 steps) and 22 s (8 steps) on 16 vCPUs (AMD EPYC).", "LDA single point with band energies, 4 runs (40 atoms, 15 k-points): from 17 s (bands at 20 k-points) to 27 s (bands at 37 k-points) on 16 vCPUs, summing to 87 s.", "LDA single point with band energies (40 atoms, 15 k-points, bands at 1 k-point): 20 s on 4 vCPUs (AMD EPYC).", "Together these used 60 vCPU-minutes."]}}